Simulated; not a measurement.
{"formula": "Ba6SbTe2I3", "space_group": "C2/m", "property": "relaxed structure and formation energy", "method": {"name": "r²SCAN+rVV10", "program": "dft"}, "notes": ["A learned potential took the relaxation's first steps, and DFT finished it. No distortion of lower symmetry was looked for, except any that an order of spins or orbitals brings, so the crystal may be unstable against one.", "The values with spin–orbit coupling rest on a further run, with no atom moved. All the others leave it out.", "The hull is built from a list of measured and predicted phases of these elements, in the same method. Most of those were relaxed by a learned potential and then loosely by DFT, which in a few left the potential's cell as it was.", "The states at the Fermi level are averaged over about 0.1 eV.", "A label such as Ba1 counts that element's sites, in the structure's order.", "Our list of phases has no other structure of this formula, so none was compared."], "values": {"formation_energy_eV_per_atom": -1.82, "energy_above_hull_meV_per_atom": 0, "cohesive_energy_eV_per_atom": 3.95, "band_gap_eV": 0.0, "states_at_fermi_level_per_eV_per_atom": 0.38, "unenhanced_sommerfeld_coefficient_mJ_per_K2_per_mol_of_atoms": 0.9, "density_g_per_cm3": 5.08, "volume_Å3_per_atom": 43.04, "magnetic_order": "none", "formation_energy_with_spin_orbit_eV_per_atom": -1.812, "band_gap_with_spin_orbit_eV": 0.0, "states_at_fermi_level_with_spin_orbit_per_eV_per_atom": 0.38, "dimensions_of_bonding": 3, "is_polar": false, "nearest_neighbours_Å": {"Ba–Sb": 3.38, "Ba–Te": 3.44, "Ba–I": 3.58}, "neighbours": {"Ba1": "1 Sb at 3.39 Å, 2 Te at 3.44 Å and 3 I (2 at 3.59 and 1 at 3.63 Å)", "Ba2": "1 Sb at 3.38 Å, 2 Te at 3.44 Å and 3 I (2 at 3.58 and 1 at 3.61 Å)", "Sb": "6 Ba (4 at 3.38 and 2 at 3.39 Å) [octahedron]", "Te": "6 Ba at 3.44 Å", "I1": "6 Ba (4 at 3.58 and 2 at 3.63 Å)", "I2": "6 Ba (2 at 3.58, 2 at 3.59 and 2 at 3.61 Å)"}, "lowest_mixture_of_other_formulas": [{"formula": "Ba8SbTe3I4", "space_group": "R-3m", "share_of_atoms": 0.667, "formation_energy_eV_per_atom": -1.832, "structure_is_from": "Alexandria"}, {"formula": "Ba4SbTeI2", "space_group": "P2/m", "share_of_atoms": 0.333, "formation_energy_eV_per_atom": -1.786, "structure_is_from": "Alexandria"}], "energy_above_that_mixture_meV_per_atom": -3}, "structure": {"cell": {"a": 8.621, "b": 14.928, "c": 8.528, "beta": 109.73}, "sites": [["Ba", "4i", 0.2512, 0, 0.7683], ["Ba", "8j", 0.2409, 0.1642, 0.2303], ["Sb", "2a", 0, 0, 0], ["Te", "4g", 0, 0.3335, 0], ["I", "2d", 0, 0.5, 0.5], ["I", "4h", 0, 0.1684, 0.5]], "relaxed_in": "r²SCAN+rVV10", "before_relaxation": {"source": "a calculated one from the Alexandria database", "space_group": "C2/m", "cell": {"a": 8.706, "b": 15.063, "c": 8.679, "beta": 109.49}, "sites": [["Ba", "4i", 0.2517, 0, 0.7715], ["Ba", "8j", 0.2396, 0.1641, 0.227], ["Sb", "2a", 0, 0, 0], ["Te", "4g", 0, 0.3337, 0], ["I", "2d", 0, 0.5, 0.5], ["I", "4h", 0, 0.1682, 0.5]]}}, "notes_on_the_results": {"notes": ["Through its 2 Te and 3 I, each Ba shares edges with 8 Ba, and corners with 9 Ba (Ba–Te/I–Ba 85 to 180°). That count leaves out Sb.", "The formation energy is relative to bcc Ba, rhombohedral Sb, trigonal Te and solid I₂.", "The relaxed crystal is itself among the listed phases, one from Alexandria.", "No moments survive from a start with parallel spins."], "on_the_method": {"known_error": "On compounds with a large volume per atom in our tests, it missed measured formation enthalpies by 0.06 eV per atom and volumes by 1.7% on average. Its competing phases and elements may have used any of our builds. Put on one zero, their energies agreed within 0.13 meV per atom in nine of ten, but about one magnetic run in fifty ended in another state."}}, "run_times": {"relaxation_and_ground_state": ["The learned potential PET-MAD, first guess at the structure, which DFT may not use (12 atoms): 11 s on 4 vCPUs (AMD EPYC).", "r²SCAN+rVV10 single point, 3 runs (12 atoms): from 6 s (4×4×4 k-mesh, light settings) to 18 s (3×3×3 k-mesh, spin-polarised) on 16 vCPUs, summing to 35 s.", "r²SCAN+rVV10 relaxation, 2 runs (12 atoms): 19 s (80 k-points, 6 steps) and 19 s (192 k-points, 3 steps) on 16 vCPUs (AMD EPYC).", "r²SCAN+rVV10 single point with band energies (12 atoms, 96 k-points, bands at 160 k-points): 21 s on 16 vCPUs (AMD EPYC).", "r²SCAN+rVV10 single point with density of states (12 atoms, 36 k-points, 288-point k-mesh for the density of states): 10 s on 16 vCPUs (AMD EPYC).", "r²SCAN+rVV10+SOC single point with density of states (12 atoms, 36 k-points, 288-point k-mesh for the density of states): 33 s on 16 vCPUs (AMD EPYC).", "Together these used 37 vCPU-minutes."]}}